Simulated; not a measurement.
{"formula": "TbFeO3", "space_group": "Pnma", "property": "band gap and magnetic moments under pressure", "method": {"name": "r²SCAN+U (U = 2.5 eV on Fe), from cells of slightly less and more volume with the shape and atoms relaxed, at 0 K", "program": "our DFT code", "known_error": "In our tests of r²SCAN on nine mostly stiff crystals without moments, the gap's dE/d ln V was on average 1.0 eV from the measured one and its dE/dP 7 meV per GPa, though a soft crystal's error per GPa can be many times that, and those tests say nothing of a magnet's slopes; none of those tests used our PAW files with 4f in the core."}, "notes": ["The remaining notes are on the crystal's structure and ground state.", "Tb is calculated as trivalent, with its 4f electrons held in the core, so their moment and levels are left out. Its PAW file is pslibrary's, regenerated with an added f projector that was set by agreement with VASP.", "Tb's filled 4f level can really lie above the anions' bands, and narrow the gap greatly.", "In our tests on oxides, the gap in r²SCAN with a U missed measured ones by 0.5 eV on average, and was about as often too wide as too narrow.", "r²SCAN+U can choose the wrong magnetic order, or give one to a crystal that really has none."], "caution": "Some of these results are doubtful; see the notes after them.", "values": {"gap_slope_with_pressure_meV_per_GPa": null, "gap_slope_with_log_volume_eV": null, "least_direct_gap_slope_with_log_volume_eV": null, "log_moment_slope_with_log_volume": 0.12, "hydrostatic_bulk_modulus_GPa": 196}, "measured": ["The measured bulk modulus is 181 ± 9 GPa, by x-ray diffraction under pressure, on a powder (Vilarinho et al., arXiv:1901.06119, 2019).", "A bulk modulus that is fitted to volumes under pressure depends on how fast the fit lets it rise with pressure, and can be off by several per cent. At room temperature it also tends to lie below its value at 0 K.", "Measured: bulk modulus 181 GPa (orthorhombic perovskite, powder, synchrotron XRD in diamond anvil cell)."], "structure": {"cell": {"a": 5.61, "b": 7.638, "c": 5.297}, "sites": [["Tb", "4c", 0.0681, 0.25, 0.4812], ["Fe", "4a", 0, 0, 0], ["O", "4c", 0.462, 0.25, 0.6096], ["O", "8d", 0.1967, 0.5566, 0.6942]], "relaxed_in": "r²SCAN+U (U = 2.5 eV on Fe)", "starting_structure": "a measured one from the Crystallography Open Database"}, "ground_state": {"method": "r²SCAN+U", "program": "our DFT code", "energy_above_hull_meV_per_atom": 0, "band_gap_eV": 2.68, "magnetic_order_without_4f_moments": "antiferromagnetic"}, "notes_on_the_results": {"notes": ["With 2% less and more volume (steps of 0.02 in ln V), and the shape and atoms relaxed, in the same magnetic order, the pressure changes by +4.09 and −3.75 GPa, which is a bulk modulus of 196 GPa. Each 1% of volume changes a by 0.28%, b by 0.38% and c by 0.34%.", "The r²SCAN+U gap changes by −15 meV when squeezed and by +6 meV when stretched. Those make no single slope. The squeezed side alone gives a dE/d ln V of 0.74 eV and the stretched side 0.31, and neither counts as a result.", "The least direct gap changes by −15 meV when squeezed and by +6 meV when stretched. Those make no single slope. The squeezed side alone gives a dE/d ln V of 0.74 eV and the stretched side 0.31, and neither counts as a result.", "The integral of the spin density's size, which is 0.89 μB per atom, changes by −0.25% when squeezed and by +0.24% when stretched, so d ln m/d ln V is 0.12."]}, "run_times": {"this_property": ["Our DFT code, r²SCAN+U relaxation in a fixed cell, 8 runs (20 atoms, 180 k-points, spin-polarised): from 25 s (1 step) to 61 s (4 steps) on 16 vCPUs (AMD EPYC), summing to 5.4 min.", "Our DFT code, r²SCAN+U single point with band energies, 3 runs (20 atoms, 180 k-points, spin-polarised): from 28 s to 32 s (both of those: bands at 76 k-points) on 16 vCPUs (AMD EPYC), summing to 90 s.", "Together these used 1.8 vCPU-hours."]}}